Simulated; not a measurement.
{"molecule": "AsH2(OiPr)", "what": "The cross section and rate for the ionisation of isopropoxyarsine by electrons, with its polarisability, in the gas", "formula": "C3H9AsO", "ligands": {"OiPr": "isopropoxo"}, "about": "Each species is calculated as one molecule in vacuum, in its lowest form found. Molecules are chosen to fill series, and some have never been made.", "series": ["The ions of MH2(OiPr), in the gas", "The ions of As(OiPr)X2, in the gas", "The ions of AsH2X, in the gas", "The ions of AsH₃₋ₙ(OiPr)ₙ, in the gas"], "method": {"structure": "The lowest form found of the neutral, a singlet, from starts that the learned potential OrbMol-v2 proposed. It was relaxed in ωB97X-D3(BJ), in PySCF.", "cross_section": "The binary-encounter-Bethe (BEB) model of Kim and Rudd (Phys. Rev. A 50, 3954), a formula with no fitted constant, on the binding and kinetic energies of Hartree–Fock orbitals from PySCF 2.15.1. Those are in def2-TZVP. The level with the largest share (72%) of the orbital that ωB97X-D3(BJ)'s ion lacks is moved to ωB97M-V's vertical ionisation energy, as is any that lies above that, and the others keep Hartree–Fock's energies, which are often too deep. The rates depend strongly on those levels, so they're rougher than the peak. It's the total over all the ions that a collision gives, but leaves out excitation followed by autoionisation. Orbitals of like energies are listed together. Atoms beyond Ne have that basis uncontracted, and SBKJC core potentials, after Huo and Kim (Chem. Phys. Lett. 319, 576). Ionisation from those cores is left out.", "on_G₀W₀'s_levels": "The same sum, on ωB97X-D3(BJ)'s orbitals in that basis, with their binding energies from PySCF's G₀W₀ (density-fitted, by analytic continuation), and with no level moved. Each estimates a band of the photoelectron spectrum, without spin–orbit coupling, though beyond about 20 eV a real band often breaks up into satellites. Levels that DFT puts deeper than 40 eV only keep DFT's energies, and are marked so. A level's make-up is Löwdin's, in the free atoms' orbitals.", "dipole_and_polarisability": "ωB97M-V without its VV10 term, in PySCF, with all electrons in x2c-TZVPPall and diffuse functions. The polarisability is the electronic part alone, from the dipole in small static fields."}, "checks_against_measurements": ["On 13 measured peak cross sections of main-group molecules (etchants, CO2 and halides of Si, Ga, Ge and Sn), BEB on Hartree–Fock's levels is off by a mean of 1.54 Å² (20.6%), and it misses the limits that were set beforehand (20% in values, 50% in their differences, and 85% of those with the right sign). Its mean signed error is -9.8%, and its largest is 3.71 Å². Its differences between related molecules are 38% off, and 10 of the 11 that are clearly not zero have the right sign. On those 13, BEB on G₀W₀'s levels is off by 22.7%, and misses the limits too. On 7 more (alcohols, oxides of nitrogen and C2H2), which are too few to judge, the two are off by 12.5% and 20.6%, or 16.1% and 19.5% with a rough value for SiMe4.", "The rates, and the cross sections away from the peak, aren't checked.", "On 240 measured photoelectron bands up to 20 eV, of 50 small closed-shell molecules with no metal (matched in order), G₀W₀ is off by a mean of 0.24 eV (1.6%) and at most 1.0 eV, which passes the limit of 3% that was set beforehand. On 58 measured first bands of closed shells, many with heavy atoms, G₀W₀ is off by a mean of 0.15 eV (1.3%) and at most 0.5 eV, which passes the limit of 3% that was set beforehand. Radicals' aren't checked.", "On 16 measured polarisabilities (of hydrides, halides, three metallocenes and OsO4), ωB97M-V is off by a mean of 0.31 Å³ (3.6%), which passes the limit of 6% that was set beforehand, as do its trends. It had no case like this one, so this counts as unchecked."], "vertical_ionisation_energy_eV": {"ωB97M-V": 9.93, "PBE0-D3(BJ)": 9.71, "r²SCAN-D4": 9.54, "B2GP-PLYP-D3(BJ)": 10.08, "CCSD(T)": 10.04}, "Hartree–Fock_orbitals_[binding_eV,kinetic_eV,electrons]": [[10.3, 18.4, 2, "moved to the ionisation energy"], [11.6, 47.1, 2], [12.3, 42.3, 2], [13.3, 26.0, 2], [13.9, 33.6, 2], [14.4, 32.7, 2], [14.6, 27.6, 2], [14.7, 35.2, 2], [16.4, 34.4, 2], [16.8, 33.0, 2], [17.6, 30.7, 2], [21.3, 33.9, 2], [22.7, 24.1, 2], [25.4, 35.0, 2], [28.3, 38.9, 2], [36.4, 66.6, 2], [305.8, 436.0, 6], [559.2, 794.5, 2]], "BEB_cross_section_Å²": {"10 eV": 0.0126, "12 eV": 0.408, "15 eV": 1.57, "20 eV": 4.53, "30 eV": 8.98, "50 eV": 12.7, "70 eV": 13.5, "100 eV": 13.2, "200 eV": 10.5, "500 eV": 6.12, "1000 eV": 3.71}, "its_peak": {"eV": 74, "Å²": 13.5}, "BEB_rate_coefficient_for_Maxwellian_electrons_m³_per_s": {"kT = 2 eV": {"value": 2.6e-16, "with_the_methods'_highest_and_lowest_ionisation_energies": [2.5e-16, 3.1e-16]}, "kT = 3 eV": {"value": 2.3e-15, "with_the_methods'_highest_and_lowest_ionisation_energies": [2.2e-15, 2.5e-15]}, "kT = 5 eV": {"value": 1.6e-14, "with_the_methods'_highest_and_lowest_ionisation_energies": [1.6e-14, 1.7e-14]}, "kT = 10 eV": {"value": 8.9e-14, "with_the_methods'_highest_and_lowest_ionisation_energies": [8.8e-14, 9.1e-14]}}, "on_G₀W₀'s_levels": {"G₀W₀_levels_[binding_eV,kinetic_eV,electrons,make-up]": [[10.1, 20.8, 2, "59% As 4p"], [10.3, 52.2, 2, "60% O 2p"], [11.3, 46.7, 2, "43% O 2p, 25% C 2p"], [12.6, 28.6, 2, "42% C 2p, 36% H 1s"], [13.0, 33.2, 2, "41% C 2p, 34% H 1s"], [13.7, 31.4, 4, "40% C 2p, 34% H 1s"], [13.9, 29.0, 2, "52% C 2p, 33% H 1s"], [15.1, 32.7, 2, "50% C 2p, 21% O 2p"], [15.6, 31.5, 2, "59% C 2p, 20% H 1s"], [16.3, 31.5, 2, "40% C 2p, 22% H 1s"], [19.2, 36.6, 2, "30% H 1s, 26% C 2p"], [20.5, 23.3, 2, "45% As 4s, 24% H 1s"], [22.6, 35.7, 2, "47% C 2s, 32% H 1s"], [24.7, 39.5, 2, "52% C 2s, 21% H 1s"], [30.7, 65.9, 2, "62% O 2s"], [279.9, 435.5, 6, "99% C 1s", "DFT's"], [522.8, 793.8, 2, "100% O 1s", "DFT's"]], "BEB_cross_section_Å²": {"12 eV": 0.508, "15 eV": 2.04, "20 eV": 5.45, "30 eV": 10.4, "50 eV": 14.3, "70 eV": 15.1, "100 eV": 14.6, "200 eV": 11.5, "500 eV": 6.7, "1000 eV": 4.05}, "its_peak": {"eV": 72, "Å²": 15.1}, "BEB_rate_coefficient_for_Maxwellian_electrons_m³_per_s": {"kT = 2 eV": 3.2e-16, "kT = 3 eV": 2.8e-15, "kT = 5 eV": 1.9e-14, "kT = 10 eV": 1e-13}, "agreement": "Its first level, at 10.15 eV, is 2% above ωB97M-V's vertical ionisation energy. Its peak is 12% above that on Hartree–Fock's levels, and its rate at kT = 3 eV is 22% above theirs."}, "in_ωB97M-V": {"dipole_moment_D": 1.32, "mean_polarisability_Å³": 11.2}, "atoms_in_ωB97X-D3(BJ)_Å": "As 0.000 0.000 0.000; H 1.191 0.926 0.268; H -0.961 1.195 -0.007; C 1.905 1.247 -2.684; C 0.411 0.964 -2.590; C -0.212 0.673 -3.949; O 0.172 -0.182 -1.761; H 2.095 2.136 -3.306; H 2.339 1.431 -1.689; H 2.424 0.386 -3.135; H -0.098 1.839 -2.141; H 0.261 -0.214 -4.398; H -0.074 1.527 -4.631; H -1.289 0.475 -3.845", "run_times": ["ωB97X-D3(BJ) relaxations of a neutral species, with its vibrations, and its single points in four functionals and with spin–orbit coupling, and its ions at that structure, its Hartree–Fock orbitals and its dipole in small fields, in PySCF (14 atoms): 661 s on 4 vCPUs (AMD EPYC).", "ωB97X-D3(BJ) single points of a neutral and its cation, with the neutral's Hartree–Fock orbitals and G0W0 levels, in PySCF (14 atoms): 50 s on 4 vCPUs (Intel Xeon)."]}